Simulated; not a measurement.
{"formula": "Sr2Au3Al6", "space_group": "P-62m", "property": "relaxed structure and formation energy", "method": {"name": "r²SCAN", "program": "our DFT code", "known_error": "On alloys and other crystals with few anions or none in our tests, it missed measured formation enthalpies by 0.05 eV per atom and volumes by 1.5% on average. Its competing phases and elements may have used any of our builds. Put on one zero, their energies agreed within 0.13 meV per atom in nine of ten, but about one magnetic run in fifty ended in another state."}, "notes": ["A learned potential took the relaxation's first steps, and DFT finished it. No distortion of lower symmetry was looked for, except any that an order of spins or orbitals brings, so the crystal may be unstable against one.", "The values with spin–orbit coupling rest on a further run, with no atom moved. All the others leave it out. In our tests on six compounds, our DFT code and VASP differed by 0.01 eV per atom on average in the coupling's effect on the formation energy.", "The hull is built from a list of measured and predicted phases of these elements, in the same method. Most of those were relaxed by a learned potential and then loosely by DFT, which in a few left the potential's cell as it was.", "In our tests the cohesive energies of 22 transition metals missed by 0.4 eV per atom on average, and a compound carries its elements' errors in proportion.", "The states at the Fermi level are averaged over about 0.1 eV.", "A label such as Al1 counts that element's sites, in the structure's order.", "The formation energy is relative to fcc Sr (ferromagnetic in r²SCAN, unlike the real metal; the moments lower that metal by about 8 meV per Sr atom), fcc Au and fcc Al.", "Our list of phases has no other structure of this formula, so none was compared."], "values": {"formation_energy_eV_per_atom": -0.558, "energy_above_hull_meV_per_atom": 32, "cohesive_energy_eV_per_atom": 3.78, "band_gap_eV": 0.0, "states_at_fermi_level_per_eV_per_atom": 0.34, "unenhanced_sommerfeld_coefficient_mJ_per_K2_per_mol_of_atoms": 0.81, "density_g_per_cm3": 6.56, "volume_Å3_per_atom": 21.35, "magnetic_order": "none", "formation_energy_with_spin_orbit_eV_per_atom": -0.582, "band_gap_with_spin_orbit_eV": 0.0, "states_at_fermi_level_with_spin_orbit_per_eV_per_atom": 0.34, "dimensions_of_bonding": 3, "is_polar": false, "nearest_neighbours_Å": {"Au–Al": 2.56, "Sr–Au": 3.31}, "neighbours": {"Sr": "6 Au at 3.31 Å and 9 Al (3 at 3.38 and 6 at 3.52 Å)", "Au": "5 Al (2 at 2.56, 1 at 2.65 and 2 at 2.71 Å) and 4 Sr at 3.31 Å", "Al1": "2 Au at 2.56 Å, 6 Al (2 at 2.63 and 4 at 2.98 Å) and 2 Sr at 3.38 Å", "Al2": "3 Au (1 at 2.65 and 2 at 2.71 Å), 4 Al at 2.98 Å and 4 Sr at 3.52 Å"}, "lowest_mixture_of_other_formulas": [{"formula": "SrAuAl3", "space_group": "I4mm", "share_of_atoms": 0.455, "formation_energy_eV_per_atom": -0.539, "structure_is_by_analogy": true}, {"formula": "Sr4Au9Al13", "space_group": "P-6m2", "share_of_atoms": 0.394, "formation_energy_eV_per_atom": -0.638, "structure_is_by_analogy": true}, {"formula": "Sr2Au3Al5", "space_group": "Ibam", "share_of_atoms": 0.151, "formation_energy_eV_per_atom": -0.616, "structure_is_from": "Alexandria"}], "energy_above_that_mixture_meV_per_atom": 32}, "structure": {"cell": {"a": 7.98, "c": 4.258}, "sites": [["Sr", "2c", "1/3", "2/3", 0], ["Au", "3g", 0.3687, 0, 0.5], ["Al", "3f", 0.1902, 0, 0], ["Al", "3g", 0.7013, 0, 0.5]], "relaxed_in": "r²SCAN", "before_relaxation": {"source": "a calculated one from the Alexandria database", "space_group": "P-62m", "cell": {"a": 8.001, "c": 4.32}, "sites": [["Sr", "2c", "1/3", "2/3", 0], ["Au", "3g", 0.3678, 0, 0.5], ["Al", "3f", 0.1908, 0, 0], ["Al", "3g", 0.7012, 0, 0.5]]}}, "notes_on_the_results": {"notes": ["No moments survive from a start with parallel spins."]}, "run_times": {"relaxation_and_ground_state": ["The learned potential PET-MAD, first guess at the structure, which DFT may not use (11 atoms): 10 s on 4 vCPUs (Intel Xeon).", "Our DFT code, r²SCAN single point, 4 runs (11 atoms): from 10 s (200 k-points, light settings) to 26 s (588 k-points) on 4 vCPUs (AMD EPYC), summing to 73 s.", "Our DFT code, r²SCAN relaxation, 2 runs (11 atoms): 9 s (225 k-points, 5 steps) and 13 s (588 k-points, 6 steps) on 16 vCPUs (AMD EPYC).", "Our DFT code, r²SCAN single point with band energies (11 atoms, 225 k-points, bands at 120 k-points): 11 s on 16 vCPUs (AMD EPYC).", "Our DFT code, r²SCAN single point with density of states (11 atoms, 112 k-points, 896-point k-mesh for the density of states): 26 s on 4 vCPUs (AMD EPYC).", "Our DFT code, r²SCAN+SOC single point with density of states (11 atoms, 112 k-points, 896-point k-mesh for the density of states): 22 s on 16 vCPUs (AMD EPYC).", "Together these used 22 vCPU-minutes."]}}